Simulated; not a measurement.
{"formula": "CsNaZn2Br6", "space_group": "C2/c", "property": "relaxed structure and formation energy", "method": {"name": "r²SCAN+rVV10", "program": "dft"}, "notes": ["A learned potential took the relaxation's first steps, and DFT finished it. No distortion of lower symmetry was looked for, except any that an order of spins or orbitals brings, so the crystal may be unstable against one.", "The hull is built from a list of measured and predicted phases of these elements, in the same method. Most of those were relaxed by a learned potential and then loosely by DFT, which in a few left the potential's cell as it was.", "A label such as Br1 counts that element's sites, in the structure's order.", "The formation energy is relative to bcc Cs, bcc Na, hcp Zn and solid Br₂.", "Our list of phases has no other structure of this formula, so none was compared.", "The gap of a halide in r²SCAN+rVV10 is typically 25 to 35% too narrow, by our tests."], "values": {"formation_energy_eV_per_atom": -1.348, "energy_above_hull_meV_per_atom": 57, "cohesive_energy_eV_per_atom": 2.76, "band_gap_eV": 4.08, "gap_is_direct": false, "least_direct_gap_eV": 4.15, "density_g_per_cm3": 3.49, "volume_Å3_per_atom": 36.47, "magnetic_order": "none", "dimensions_of_bonding": 3, "is_polar": false, "nearest_neighbours_Å": {"Zn–Br": 2.32, "Na–Br": 2.82, "Cs–Br": 3.69}, "neighbours": {"Cs": "8 Br (4 at 3.69, 2 at 3.75 and 2 at 4.00 Å)", "Na": "6 Br (2 at 2.82, 2 at 2.93 and 2 at 3.12 Å) [NaBr₆ octahedron, uneven bonds, angles 76 to 104°]", "Zn": "4 Br at 2.32 to 2.52 Å [ZnBr₄ tetrahedron, angles 95 to 122°]", "Br1": "1 Zn at 2.35 Å, 1 Na at 2.82 Å and 1 Cs at 3.69 Å", "Br2": "1 Zn at 2.32 Å and 3 Cs (1 at 3.69, 1 at 3.75 and 1 at 4.00 Å)", "Br3": "2 Zn at 2.51 and 2.52 Å (113° apart) and 2 Na at 2.93 and 3.12 Å"}, "shortest_distances_of_other_pairs_Å": {"Na–Zn": 3.65}, "lowest_mixture_of_other_formulas": [{"formula": "Cs2ZnBr4", "space_group": "Pnma", "share_of_atoms": 0.35, "formation_energy_eV_per_atom": -1.683, "structure_is_from": "the Materials Project"}, {"formula": "Na2ZnBr4", "space_group": "Pnma", "share_of_atoms": 0.35, "formation_energy_eV_per_atom": -1.464, "structure_is_from": "the Materials Project"}, {"formula": "ZnBr2", "space_group": "I4_1/acd", "share_of_atoms": 0.3, "formation_energy_eV_per_atom": -1.011, "structure_is_from": "the Materials Project"}], "energy_above_that_mixture_meV_per_atom": 57}, "structure": {"cell": {"a": 14.099, "b": 15.663, "c": 6.7, "beta": 99.6}, "sites": [["Cs", "4e", 0, 0.1292, 0.25], ["Na", "4e", 0, 0.5877, 0.25], ["Zn", "8f", 0.2063, 0.4199, 0.159], ["Br", "8f", 0.12, 0.3015, 0.0102], ["Br", "8f", 0.1271, 0.0773, 0.7737], ["Br", "8f", 0.1363, 0.4491, 0.4753]], "relaxed_in": "r²SCAN+rVV10", "before_relaxation": {"source": "a calculated one from the Alexandria database", "space_group": "C2/c", "cell": {"a": 14.441, "b": 16.23, "c": 6.939, "beta": 99.96}, "sites": [["Cs", "4e", 0, 0.1266, 0.25], ["Na", "4e", 0, 0.593, 0.25], ["Zn", "8f", 0.2062, 0.42, 0.1697], ["Br", "8f", 0.1181, 0.3045, 0.0275], ["Br", "8f", 0.1286, 0.0794, 0.7645], ["Br", "8f", 0.1364, 0.4551, 0.475]]}}, "notes_on_the_results": {"notes": ["Through its 6 Br, Na shares edges with 2 Na and 4 Zn, and corners with 2 Zn. Through its 4 Br, Zn shares edges with 2 Na, and corners with 1 Na and 2 Zn (Zn–Br–Zn 113°). That count leaves out Cs.", "No moments survive from a start with parallel spins.", "The band gap is indirect, from a point near k = (0.43, 0, 0.27) to Γ. The least direct gap lies at Γ. Here k is in the reciprocal axes of the conventional cell."], "on_the_method": {"known_error": "On compounds with a large volume per atom in our tests, it missed measured formation enthalpies by 0.06 eV per atom and volumes by 1.7% on average. Its competing phases and elements may have used any of our builds. Put on one zero, their energies agreed within 0.13 meV per atom in nine of ten, but about one magnetic run in fifty ended in another state."}}, "run_times": {"relaxation_and_ground_state": ["The learned potential PET-MAD, first guess at the structure, which DFT may not use (20 atoms): 20 s on 4 vCPUs (AMD EPYC).", "r²SCAN+rVV10 single point (20 atoms, 16 k-points, spin-polarised): 14 s on 16 vCPUs (Intel Xeon).", "r²SCAN+rVV10 relaxation, 2 runs (20 atoms): 17 s (75 k-points, 2 steps) and 21 s (16 k-points, 8 steps) on 16 vCPUs (Intel Xeon).", "r²SCAN+rVV10 single point with band energies, 3 runs (20 atoms, 16 k-points): from 9 s (bands at 10 k-points) to 21 s (bands at 40 k-points) on 16 vCPUs (Intel Xeon), summing to 48 s.", "Together these used 28 vCPU-minutes."]}}